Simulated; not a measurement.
{"formula": "ZrNiSn", "space_group": "F-43m", "property": "relaxed structure and ground state", "method": {"name": "r²SCAN+rVV10", "program": "dft", "spin_orbit_shift_from": {"band gap": "r²SCAN+rVV10+SOC", "formation energy": "r²SCAN+rVV10+SOC"}, "in_general": "The crystal is relaxed with density functional theory in a plane-wave PAW code, using r²SCAN+rVV10, with spin. That is r²SCAN, a meta-GGA functional, with the nonlocal rVV10 term for dispersion forces. DFT starts from a learned potential's guess (PET-MAD or PET-OMat) where that lies near the starting structure, and from the starting structure too where the guess goes far. A few collinear magnetic orders are tried wherever a moment survives, and the relaxation keeps the starting symmetry unless such an order lowers it. All this is at 0 K, for perfectly ordered crystals, without zero-point energy, spin–orbit coupling or a Hubbard U."}, "structure": {"cell": {"a": 6.094}, "sites": [["Zr", "4a", 0, 0, 0], ["Ni", "4c", 0.25, 0.25, 0.25], ["Sn", "4b", 0.5, 0.5, 0.5]], "relaxed_in": "r²SCAN+rVV10", "starting_structure": "a calculated one from the Materials Project", "before_relaxation": {"space_group": "F-43m", "cell": {"a": 6.115}, "sites": [["Zr", "4a", 0, 0, 0], ["Ni", "4c", 0.25, 0.25, 0.25], ["Sn", "4b", 0.5, 0.5, 0.5]]}}, "values": {"volume_Å3_per_atom": 18.86, "density_g_per_cm3": 7.88, "formation_energy_eV_per_atom": -0.771, "cohesive_energy_eV_per_atom": 5.56, "band_gap_eV": 0.62, "least_direct_gap_eV": 1.15, "formation_energy_with_spin_orbit_eV_per_atom": -0.772, "band_gap_with_spin_orbit_eV": 0.61, "magnetic_order": "none"}, "notes_on_the_results": {"notes": ["Relaxed ZrNiSn: space group F-43m, 3 atoms in the primitive cell, 18.86 Å³ per atom, 7.88 g/cm³", "Neighbours: Zr has 4 Ni at 2.64 Å and 6 Sn at 3.05 Å. Ni has 4 Zr at 2.64 Å and 4 Sn at 2.64 Å. Sn has 4 Ni at 2.64 Å and 6 Zr at 3.05 Å.", "Formation energy: −0.771 eV per atom, from ω-Zr (space group P6/mmm, lower in r²SCAN+rVV10 than its usual form), ferromagnetic fcc Ni (space group Fm-3m) and grey Sn (space group Fd-3m).", "Magnetism: no moments survive from a start with parallel spins.", "Band gap (r²SCAN+rVV10): 0.62 eV, indirect, from Γ to X. The least direct gap is 1.15 eV, at X.", "Band gap in r²SCAN+rVV10, with spin–orbit coupling: 0.61 eV, against 0.62 eV without it. With it the least direct gap is 1.02 eV.", "In r²SCAN+rVV10 the coupling lowers the formation energy by 0.001 eV per atom, to −0.772."]}, "run_times": {"this_calculation": ["r²SCAN+rVV10 single point, 4 runs (3 atoms): from 3 s (6×6×6 k-mesh) to 15 s (6×6×6 k-mesh, spin-polarised) on 4 vCPUs, summing to 33 s.", "r²SCAN+rVV10 relaxation (3 atoms, 7×7×7 k-mesh, 4 steps): 17 s on 4 vCPUs (Intel Xeon).", "r²SCAN+rVV10 single point with band energies, 2 runs (3 atoms, 7×7×7 k-mesh): 6 s (bands at 6 k-points) and 11 s (bands at 84 k-points) on 4 vCPUs (AMD EPYC).", "r²SCAN+rVV10+SOC single point with band energies (3 atoms, 6×6×6 k-mesh, bands at 9 k-points): 10 s on 4 vCPUs (AMD EPYC 9R45).", "Together these used 5.1 vCPU-minutes."]}}